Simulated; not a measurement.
{"formula": "BaAg2SiSe4", "space_group": "I-42m", "property": "second-order optical susceptibility", "method": {"name": "r²SCAN perturbation theory to third order, for the electrons at low frequency with the ions held, on the structure from r²SCAN+rVV10", "program": "The DFT code, with our own scripts for the figures over directions", "known_error": "In our tests on CdTe, ZnGeP₂, GaAs and ZnO, whose gaps in r²SCAN are under 1.5 eV, the largest entries were 1.2, 1.2, 1.35 and 3.2 times those measured with infrared light (ZnO's by Zu et al., arXiv:2304.14532), and a smaller entry was far rougher."}, "notes": ["The response has local fields but no excitons, and keeps r²SCAN's own gap, which is about 0.7 eV on its k-mesh, though a mesh can miss the band edges.", "d is half of χ⁽²⁾, in Voigt's notation with x, y and z along a, b and c. Symmetry, and Kleinman's at low frequency, gives the entries that aren't listed, and all change sign in the inverted crystal.", "A powder's d is Kurtz and Perry's root mean square over orientations, which ignores phase matching. The largest d is a size, without its sign.", "Miller's ratio is the powder's d over the cube of the mean linear susceptibility.", "The remaining notes are on the crystal's structure and ground state.", "r²SCAN+rVV10 puts Cu's and Ag's filled d levels too high, so such a compound's gap is typically 0.6 to 1.1 eV too narrow, and can close."], "values": {"powder_d_pm_per_V": 8.41, "largest_d_with_pump_and_harmonic_polarised_alike_pm_per_V": 11.5, "light_polarised_for_that_d": "at θ = 55° from z and φ = 45° from x", "d_pm_per_V": {"d14": -9.95}, "refractive_indices_for_light_polarised": {"across c": 2.653, "along c": 2.412}, "miller_ratio_pm_per_V": 0.047}, "structure": {"cell": {"a": 7.073, "c": 8.221}, "sites": [["Ag", "4d", 0, 0.5, 0.25], ["Ba", "2a", 0, 0, 0], ["Si", "2b", 0, 0, 0.5], ["Se", "8i", 0.1887, 0.1887, 0.3458]], "relaxed_in": "r²SCAN+rVV10", "starting_structure": "a calculated one from the Open Quantum Materials Database"}, "ground_state": {"method": "r²SCAN+rVV10", "program": "dft", "energy_above_hull_meV_per_atom": 0, "magnetic_order": "none"}, "run_times": {"this_property": ["r²SCAN DFPT Raman tensors and χ⁽²⁾ with their ground state (8 atoms, 4×4×4 k-mesh, 7×7×7 k-mesh for the density and further k-points of its own for the field's response): 3.0 min on 16 vCPUs (AMD EPYC)."]}}